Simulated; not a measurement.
{"formula": "C10H12Br2CuN4O2", "space_group": "P-1", "property": "relaxed structure and formation energy", "method": {"name": "r²SCAN+rVV10", "program": "dft", "known_error": "On molecular and organic crystals with hydrogen in our tests, none with a Hubbard U, it put 14 formation energies 0.1 eV per atom below their measured enthalpies, and made volumes 5% too small, on average. Its competing phases and elements may have used any of our builds. Put on one zero, their energies agreed within 0.13 meV per atom in nine of ten, but about one magnetic run in fifty ended in another state."}, "notes": ["The hull is built from a list of measured and predicted phases of these elements, in the same method. Most of those were relaxed by a learned potential and then loosely by DFT, which in a few left the potential's cell as it was.", "In our tests the cohesive energies of 22 transition metals missed by 0.4 eV per atom on average, and a compound carries its elements' errors in proportion.", "The formation energy leaves out zero-point energy, which matters with so much hydrogen.", "The cohesive energy is relative to free atoms, and not to free molecules.", "An organic compound can lie far above the hull and still keep, since its bonds change only over high barriers.", "The groups are judged by their atoms' distances, and leave out bonds to metals.", "A label such as C1 counts that element's sites, in the structure's order.", "The formation energy is relative to fcc Cu, graphite, O₂ molecules, N₂ molecules, H₂ molecules and solid Br₂.", "Our list of phases has no other structure of this formula, so none was compared.", "r²SCAN binds monovalent Cu in halides too weakly against divalent Cu and the metal, by 0.3 to 0.5 eV for each Cu atom in our tests against measurement. So it makes the real CuCl, CuBr and CuI unstable, and halides with less Cu too stable.", "Its gap is called direct or indirect in the zone of the magnetic cell, which is twice as large as the crystal's primitive cell and folds its bands.", "Without a U, the gap in r²SCAN+rVV10 of a compound with moments on an open d shell can be several times too narrow.", "r²SCAN+rVV10 can choose the wrong magnetic order, or give one to a crystal that really has none."], "structure": {"cell": {"a": 3.866, "b": 7.376, "c": 11.442, "alpha": 88.67, "beta": 88.05, "gamma": 81.06}, "sites": [["Cu", "1a", 0, 0, 0], ["C", "2i", 0.0138, 0.4327, 0.7501], ["C", "2i", 0.0396, 0.3295, 0.8526], ["C", "2i", 0.1347, 0.9085, 0.244], ["C", "2i", 0.1709, 0.7972, 0.3454], ["C", "2i", 0.309, 0.762, 0.5447], ["O", "2i", 0.2887, 0.8709, 0.4386], ["N", "2i", 0.0333, 0.843, 0.146], ["N", "2i", 0.0927, 0.6287, 0.3496], ["H", "2i", 0.0814, 0.57, 0.7495], ["H", "2i", 0.0562, 0.7198, 0.5663], ["H", "2i", 0.1229, 0.3812, 0.9329], ["H", "2i", 0.1922, 0.0475, 0.2425], ["H", "2i", 0.3813, 0.8511, 0.611], ["H", "2i", 0.5074, 0.6404, 0.5351], ["Br", "2i", 0.4342, 0.7737, 0.9038]], "relaxed_in": "r²SCAN+rVV10", "before_relaxation": {"source": "a measured one from the Crystallography Open Database", "space_group": "P-1", "cell": {"a": 3.926, "b": 7.471, "c": 11.568, "alpha": 88.6, "beta": 88.97, "gamma": 82.34}, "sites": [["Cu", "1a", 0, 0, 0], ["C", "2i", 0.0032, 0.4347, 0.7557], ["C", "2i", 0.0343, 0.3309, 0.8555], ["C", "2i", 0.1354, 0.9041, 0.2425], ["C", "2i", 0.1733, 0.7928, 0.3415], ["C", "2i", 0.3188, 0.7581, 0.5394], ["O", "2i", 0.2875, 0.8674, 0.4351], ["N", "2i", 0.0344, 0.8412, 0.1443], ["N", "2i", 0.1037, 0.6248, 0.3446], ["H", "2i", 0.0597, 0.5544, 0.7575], ["H", "2i", 0.0984, 0.7153, 0.5579], ["H", "2i", 0.1046, 0.3805, 0.9246], ["H", "2i", 0.1823, 0.0254, 0.2454], ["H", "2i", 0.3835, 0.8301, 0.6031], ["H", "2i", 0.4959, 0.6542, 0.5282], ["Br", "2i", 0.4246, 0.7853, 0.9057]]}}, "values": {"formation_energy_eV_per_atom": -0.173, "energy_above_hull_meV_per_atom": 281, "cohesive_energy_eV_per_atom": 4.6, "band_gap_eV": 1.19, "gap_is_direct": false, "least_direct_gap_eV": 1.22, "density_g_per_cm3": 2.29, "volume_Å3_per_atom": 10.39, "magnetic_order": "antiferromagnetic", "kind_of_order_is_decided_in_this_method": true, "net_moment_μB_per_formula_unit": 0.0, "covalent_groups_of_non_metals_per_formula_unit": {"C5H6N2O": 2}, "dimensions_of_bonding": 0, "is_polar": false, "nearest_neighbours_Å": {"C–H": 1.08, "C–N": 1.32, "C–O": 1.33, "Cu–N": 2.01, "Cu–Br": 2.43}, "neighbours": {"Cu": "2 N at 2.01 Å (180° apart) and 4 Br (2 at 2.43 and 2 at 3.19 Å) [CuN₂Br₄ octahedron, uneven bonds, angles 86 to 94°]", "C1, C2 and C3": "1 H at 1.08 Å, 1 N at 1.33 to 1.35 Å and 1 C at 1.38 to 1.40 Å (N–C–C 120 to 123°)", "C4": "1 N at 1.32 Å, 1 O at 1.33 Å and 1 C at 1.40 Å", "C5": "3 H at 1.09 Å and 1 O at 1.44 Å", "O": "2 C at 1.33 and 1.44 Å (117° apart)", "N1": "2 C at 1.33 and 1.35 Å (118° apart) and 1 Cu at 2.01 Å", "N2": "2 C at 1.32 and 1.34 Å (116° apart)", "H1, H2, H3, H4, H5 and H6": "1 C at 1.08 to 1.09 Å", "Br": "2 Cu at 2.43 and 3.19 Å (86° apart)"}, "shortest_distances_of_other_pairs_Å": {"Cu–C": 2.9, "Cu–Cu": 3.87}, "lowest_mixture_of_other_formulas": [{"formula": "NH4Br", "space_group": "P-43m", "share_of_atoms": 0.387, "formation_energy_eV_per_atom": -0.6, "structure_is_from": "the Materials Project"}, {"formula": "C", "share_of_atoms": 0.298}, {"formula": "NH4HCO3", "space_group": "Pccn", "share_of_atoms": 0.161, "formation_energy_eV_per_atom": -0.965, "structure_is_from": "the Materials Project"}, {"formula": "NH4CH2O2N", "space_group": "Ibam", "share_of_atoms": 0.089, "formation_energy_eV_per_atom": -0.731, "structure_is_from": "the Materials Project"}, {"formula": "N2", "space_group": "P4_2/mnm", "share_of_atoms": 0.032, "formation_energy_eV_per_atom": -0.047, "structure_is_from": "the Materials Project"}, {"formula": "Cu", "share_of_atoms": 0.032}], "energy_above_that_mixture_meV_per_atom": 281}, "measured": ["Measured at 123 K: a = 3.926 Å, b = 7.471 Å, c = 11.568 Å, α = 88.60°, β = 88.97° and γ = 82.34° (Herringer et al., Dalton transactions, 2010; COD 7024933). The relaxed volume is 4.2% smaller. In the measured cell, the relaxed fractional coordinates put every atom but H within 0.10 Å of its measured place, and every H within 0.19 Å. A measured place of H is often rough, above all where it was found with X-rays, which hardly see H and put it too near the atom that it is bonded to.", "Measured: volume 10.84 Å³/atom (123 K, diffraction)."], "notes_on_the_results": {"notes": ["DFT reaches this structure both by itself and after a learned potential has taken the relaxation's first steps. No distortion of lower symmetry was looked for, except any that an order of spins or orbitals brings, so the crystal may be unstable against one.", "Through its 2 N and 4 Br, Cu shares edges with 2 Cu. That count leaves out C and O.", "The strongest bonds, judged by their lengths, form separate CuC₁₀O₂N₄H₁₂Br₂ groups, and the shortest contact between those is H–H at 2.25 Å. Between atoms other than H it is O–O at 3.03 Å."]}, "run_times": {"relaxation_and_ground_state": ["The learned potential PET-MAD, first guess at the structure, which DFT may not use (31 atoms): 45 s on 4 vCPUs (AMD EPYC).", "r²SCAN+rVV10 single point, 16 runs: from 5 s (31 atoms, 20 k-points, light settings) to 12 s (62 atoms, 12 k-points, spin-polarised, light settings) on 16 vCPUs (AMD EPYC), summing to 2.3 min.", "r²SCAN+rVV10 relaxation, 6 runs (spin-polarised): from 14 s (31 atoms, 30 k-points, 2 steps) to 56 s (62 atoms, 75 k-points, 5 steps) on 16 vCPUs (AMD EPYC), summing to 3.1 min.", "r²SCAN+rVV10 single point with band energies, 3 runs (62 atoms, 75 k-points, spin-polarised): from 42 s (bands at 15 k-points) to 83 s (bands at 96 k-points) on 16 vCPUs (AMD EPYC), summing to 3.2 min.", "Together these used 2.3 vCPU-hours."]}}